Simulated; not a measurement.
{"formula": "La4Ni3C5", "space_group": "C2/m", "property": "electric field gradients and quadrupole couplings", "method": {"name": "r²SCAN", "program": "our DFT code", "known_error": "In our tests on 74 crystals, 83 quadrupole couplings of various elements lay typically 10% from the measured ones, and within 25% four times in five, though small ones can be far off."}, "notes": ["The gradients are for atoms at rest. Vzz is the tensor's principal value of largest size. A coupling is the size of eQVzz/h, for the isotope's tabulated quadrupole moment Q (Stone, IAEA, INDC(NDS)-0833, 2021). A site's number counts its element's sites in the structure's order."], "caution": "Some of these results are doubtful; see the notes after them.", "values": {"sites": {"La1": {"Vzz_1e21_V_per_m2": 15.4, "asymmetry": 0.64, "Vzz_axis": "at 45° to its shortest bond (to C)", "isotope": "139La", "quadrupole_coupling_size_MHz": 76.7, "highest_NQR_line_MHz": 15.7}, "La2": {"Vzz_1e21_V_per_m2": -17.2, "asymmetry": 0.56, "Vzz_axis": "towards a neighbouring C", "isotope": "139La", "quadrupole_coupling_size_MHz": 85.6, "highest_NQR_line_MHz": 17.7}, "Ni1": {"Vzz_1e21_V_per_m2": 3.9, "asymmetry": 0.01, "isotope": "61Ni", "quadrupole_coupling_size_MHz": 15.3, "highest_NQR_line_MHz": 7.63}, "Ni2": {"Vzz_1e21_V_per_m2": 5.28, "asymmetry": 0.96, "isotope": "61Ni", "quadrupole_coupling_size_MHz": 20.7, "highest_NQR_line_MHz": 11.8}, "C1": {"Vzz_1e21_V_per_m2": 2.37, "asymmetry": 0.22}, "C2": {"Vzz_1e21_V_per_m2": -3.41, "asymmetry": 0.04}, "C3": {"Vzz_1e21_V_per_m2": -4.07, "asymmetry": 0.01}}}, "structure": {"cell": {"a": 11.852, "b": 3.84, "c": 9.492, "beta": 110.73}, "sites": [["La", "4i", 0.1032, 0, 0.4059], ["La", "4i", 0.2588, 0, 0.8368], ["Ni", "2a", 0, 0, 0], ["Ni", "4i", 0.4532, 0, 0.1631], ["C", "2b", 0, 0.5, 0], ["C", "4i", 0.3069, 0, 0.3779], ["C", "4i", 0.3951, 0, 0.3201]], "relaxed_in": "r²SCAN", "starting_structure": "a calculated one from the Alexandria database"}, "ground_state": {"method": "r²SCAN", "program": "our DFT code", "energy_above_hull_meV_per_atom": 0, "magnetic_order": "none"}, "notes_on_the_results": {"notes": ["The gradient at Ni1 and Ni2 is less sure than the known error says. In our repeats of gradients over 0.3 × 10²¹ V/m² that passed our other checks, our DFT code's and VASP's sizes differed by over a quarter at 17 of 48 sites of Ni and 12 of 44 of Ir, against 4% of all others.", "At Ni1, Ni2, C1, C2 and C3, a coarser mesh of k-points may change the gradient by up to a quarter, or by 0.04 × 10²¹ V/m² where it is small.", "Where the asymmetry is near 1, Vzz's sign and axis say little."]}, "run_times": {"this_property": ["Our DFT code, r²SCAN single point with electric field gradients, 2 runs (12 atoms): 17 s (432 k-points) and 24 s (972 k-points) on 16 vCPUs (AMD EPYC)."]}}